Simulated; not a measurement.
{"formula": "Ba3Nb2O2(PO4)4", "space_group": "P-1", "property": "point defect", "of": {"defect": "interstitial Nb"}, "method": {"name": "HSE06 supercell at one k-point, with the atoms held where r²SCAN left them after a search in PBEsol, and corrected for its size", "program": "VASP 6.6.1, with our DFT code for the band gap and the permittivities, and pydefect 0.10.1 for the correction", "known_error": "This sort of defect wasn't checked systematically, but donors' levels deeper than 0.1 eV were 0.3 eV from measured ones on average, and anion vacancies' 0.5 eV."}, "notes": ["Charges from +5 to +1 were calculated, in a supercell of 81 atoms whose images lie 11.1 Å apart. There, at one mean-value k-point, away from Γ, VASP relaxed 14 defect structures with PBEsol, and then, with r²SCAN, the best at each charge that the defect held. A relaxation stops, often at its first step in the second functional, once it is predicted to gain under 4 meV more in the first or 8 meV in the second, and that gain is counted. One that runs out of steps may have up to 50 meV left. The size correction (after Kumagai and Oba) uses a static permittivity of 8.2 to 12.4 by axis.", "VASP then ran HSE06 on five of the defect's structures and on the perfect cell, with the atoms held. Those are the states that were stable in r²SCAN or might become so, with any other spin that lay lowest in PBEsol but that neither of the two could hold, and the hybrid hasn't tested any other charge. The valence-band top is the perfect cell's highest level, moved by r²SCAN's step from its k-point to the true top, and the gap of 4.9 eV is HSE06's by our DFT code.", "Each charge's spin was chosen at a k-point that splits degenerate levels, and in PBEsol unless another came close there, so a higher one may be the true one. Only its likeliest places were calculated, so a lower one may have been missed. Only the nearest neighbours are listed, so longer bonds may be left out.", "In such a compound of Nb, HSE06's gap may be too wide as well as too narrow, and the levels' depths err with it.", "The remaining notes are on the crystal's structure and ground state.", "In a wide-gap oxide of Ti, V, Nb, Ta, Mo or W, the gap in r²SCAN is typically 0 to 15% below the measured edge of absorption, by our tests."], "caution": "Some of these results are doubtful; see the notes after them.", "structure": {"cell": {"a": 4.943, "b": 8.986, "c": 9.564, "alpha": 87.42, "beta": 79.97, "gamma": 78.92}, "sites": [["Ba", "1a", 0, 0, 0], ["Ba", "2i", 0.5056, 0.7706, 0.4067], ["Nb", "2i", 0.2339, 0.6162, 0.7714], ["P", "2i", 0.2034, 0.6306, 0.1396], ["P", "2i", 0.3188, 0.1232, 0.2793], ["O", "2i", 0.034, 0.7525, 0.2406], ["O", "2i", 0.0462, 0.1871, 0.2169], ["O", "2i", 0.0652, 0.4902, 0.1396], ["O", "2i", 0.249, 0.0676, 0.4304], ["O", "2i", 0.232, 0.5691, 0.5956], ["O", "2i", 0.2558, 0.6919, 0.9878], ["O", "2i", 0.4677, 0.2608, 0.2865], ["O", "2i", 0.4881, 0.5718, 0.1913], ["O", "2i", 0.4935, 0.0011, 0.1797]], "relaxed_in": "r²SCAN", "starting_structure": "a measured one from the Crystallography Open Database"}, "values": {"host_band_gap_eV": 4.89, "stable_charges": null, "transition_levels": [{"charges": "+5/+4", "above_valence_band_eV": 1.84, "below_conduction_band_eV": 3.05}, {"charges": "+4/+3", "above_valence_band_eV": 2.45, "below_conduction_band_eV": 2.44}, {"charges": "+3/+2", "above_valence_band_eV": 2.97, "below_conduction_band_eV": 1.92}, {"charges": "+2/+1", "above_valence_band_eV": null, "below_conduction_band_eV": null}, {"charges": "+1/0", "above_valence_band_eV": null, "below_conduction_band_eV": null}]}, "ground_state": {"method": "r²SCAN", "program": "our DFT code", "energy_above_hull_meV_per_atom": 0, "magnetic_order": "none"}, "notes_on_the_results": {"notes": ["As the Fermi level rises through the gap, the defect's charge seems to go from +5 to +4, then +3, then +2, then +1, then 0. (+5/+4) lies 1.84 eV above the valence-band top and 3.05 eV below the conduction-band bottom. (+4/+3) lies 2.45 eV above the valence-band top and 2.44 eV below the conduction-band bottom. (+3/+2) lies 2.97 eV above the valence-band top and 1.92 eV below the conduction-band bottom. (+2/+1) isn't settled: at a charge of +1, a further electron may well be held like the one before it, but this method can't show by how much. (+1/0) isn't settled: at a charge of +1, a further electron may well be held like the one before it, but this method can't show by how much. It isn't known whether the defect can turn negative.", "Counting from the valence-band top, the study from r²SCAN's energies, in the same gap, has (+5/+4) at 1.98 eV; (+4/+3) at 2.41 eV; (+3/+2) at 3.09 eV; (+2/+1) at 4.61 eV; (+1/0) not settled.", "At a charge of +3, with two unpaired electrons and 59% of the atoms' spin on one Nb, it has 4 O at 1.93 to 2.09 Å, and one Ba atom has moved 1.2 Å away from it. At a charge of +2, with three unpaired electrons and 78% of the atoms' spin on two Nb, it has 4 O at 1.91 to 2.18 Å, and one Ba atom has moved 1.2 Å away from it. At a charge of +4, with one unpaired electron and 77% of the atoms' spin on one Nb, it has 5 O at 1.85 to 2.18 Å, and one Ba atom has moved 1.2 Å away from it. At a charge of +5, it has 5 O at 1.83 to 2.16 Å, and one Ba atom has moved 1.2 Å away from it.", "At a charge of +2, HSE06 leaves a force of 1.4 eV/Å, net of any in the perfect cell, on an atom, so that state might gain up to some tenths of an eV by relaxing.", "At a charge of +5 and +3 at least one starting structure didn't settle, or rearranged the whole cell, and is left out. Where Nb has a partly filled d or f shell, its levels are less sure, since its structures and spins come from semilocal functionals, and a hybrid too can misplace such a shell. At a charge of +5 the correction for the cell's size is 4.2 eV. It takes the charge as a point, and hasn't been tested here at so high a charge, so what rests on that state is less sure than usual.", "These further numbers aren't settled. By HSE06's own states, at +5, +4, +3, +2 and +1, (+2/+1) lies 0.07 eV inside the conduction band."]}, "run_times": {"this_property": ["Our DFT code, r²SCAN single point (27 atoms, 24 k-points): 17 s on 4 vCPUs (AMD EPYC).", "Our DFT code, HSE06 single point with band energies (27 atoms, 16 k-points, bands at 1 k-point): 2.6 min on 16 vCPUs (AMD EPYC).", "Our DFT code, r²SCAN single point with band energies (27 atoms, 54 k-points, bands at 4 k-points): 11 s on 16 vCPUs (AMD EPYC).", "Our DFT code, r²SCAN DFPT Γ-point phonons, permittivity and Born charges with their ground state (27 atoms, 24 k-points, further k-points of its own for the field's response): 68 s on 16 vCPUs (AMD EPYC).", "pydefect, finite-size charge corrections, 25 runs: 2 to 3 s each on 4 vCPUs (AMD EPYC), summing to 62 s.", "Its runs, timed or not, include those on the perfect crystal, and the semilocal search for the defect's structures."]}}